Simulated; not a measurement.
{"formula": "La3RuGa3Ge2", "space_group": "P-62m", "property": "electric field gradients and quadrupole couplings", "method": {"name": "r²SCAN", "program": "dft", "known_error": "In our tests on 74 crystals, 83 quadrupole couplings of various elements lay typically 10% from the measured ones, and within 25% four times in five, though small ones can be far off."}, "notes": ["The gradients are for atoms at rest. Vzz is the tensor's principal value of largest size. A coupling is the size of eQVzz/h, for the isotope's tabulated quadrupole moment Q (Stone, IAEA, INDC(NDS)-0833, 2021)."], "caution": "Some of these results are doubtful; see the notes after them.", "values": {"sites": {"La": {"Vzz_1e21_V_per_m2": 5.55, "asymmetry": 0.68, "isotope": "139La", "quadrupole_coupling_size_MHz": 27.7, "highest_NQR_line_MHz": 5.64}, "Ru": {"Vzz_1e21_V_per_m2": -2.93, "asymmetry": 0.0, "isotope": "101Ru", "quadrupole_coupling_size_MHz": 32.5, "highest_NQR_line_MHz": 9.76}, "Ga": {"Vzz_1e21_V_per_m2": -10.7, "asymmetry": 0.15, "Vzz_axis": "along c", "isotope": "69Ga", "quadrupole_coupling_size_MHz": 44.4, "highest_NQR_line_MHz": 22.3}, "Ge": {"Vzz_1e21_V_per_m2": -13.3, "asymmetry": 0.0, "isotope": "73Ge", "quadrupole_coupling_size_MHz": 63.2, "highest_NQR_line_MHz": 10.5}}}, "structure": {"cell": {"a": 7.274, "c": 4.409}, "sites": [["La", "3f", 0.4019, 0, 0], ["Ru", "1a", 0, 0, 0], ["Ga", "3g", 0.7815, 0, 0.5], ["Ge", "2d", "1/3", "2/3", 0.5]], "relaxed_in": "r²SCAN", "starting_structure": "a calculated one from the Alexandria database"}, "ground_state": {"method": "r²SCAN", "program": "dft", "energy_above_hull_meV_per_atom": 73, "magnetic_order": "none"}, "notes_on_the_results": {"notes": ["By Löwdin's projections, Ga's p orbital along the axis of Vzz holds 0.85 electrons, and the two across it 0.62 each on average. These counts move charge from anions to cations, so they compare only between sites with like neighbours, and to about 0.03 electron. In our tests such counts followed large changes of a gradient, but not always those of about 10%.", "At La, Ru and Ge, a coarser mesh of k-points may change the gradient by up to a quarter, or by 0.04 × 10²¹ V/m² where it is small."]}, "run_times": {"this_property": ["r²SCAN single point with electric field gradients (9 atoms, 2,299 k-points): 22 s on 16 vCPUs (AMD EPYC).", "r²SCAN single point with electric field gradients (9 atoms, 1,215 k-points): 51 s on 4 vCPUs (AMD EPYC).", "r²SCAN single point (9 atoms, 539 k-points): 33 s on 4 vCPUs (AMD EPYC).", "Together these used 11 vCPU-minutes."]}}